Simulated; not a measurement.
{"formula": "KLuGeS3", "space_group": "P2_1/m", "property": "refractive index and optical absorption", "method": {"name": "r²SCAN+rVV10 by independent particles, moved to HSE06's gap, without excitons, local fields, phonons or spin–orbit coupling", "program": "dft", "known_error": "In our tests on 54 crystals with direct gaps over 1.2 eV, it missed the refractive index measured below the gap by 3% on average, while Abbe numbers were about a quarter too high, and absorption near the edge was often only half the measured."}, "notes": ["The onsets share the error of HSE06's gap. In our tests on 150 semiconductors to which it gave 1 to 4 eV, HSE06 missed the measured gap by 0.3 eV on average, and was up to about 1 eV too narrow in ionic ones.", "The remaining notes are on the crystal's structure and ground state.", "The gap in r²SCAN+rVV10 is typically 20 to 30% too narrow, by our tests."], "caution": "Some of these results are doubtful; see the notes after them.", "values": {"refractive_index_at_long_wavelengths": 2.5, "electronic_permittivity": 6.23, "refractive_index_at_589_nm": 2.79, "refractive_index_at_589_nm_by_polarisation": {"at 21° from c": 2.38, "at 40° from a": 2.64, "along b": 3.3}, "birefringence_at_long_wavelengths": 0.466, "birefringence_at_589_nm": 0.919, "abbe_number": null, "onset_of_direct_absorption_at_1_per_μm_eV": 1.88, "onset_above_band_gap_eV": 0.13, "onset_of_direct_absorption_at_10_per_μm_eV": 2.61, "direct_absorption_at_589_nm_per_μm": 4.5, "efficiency_of_an_ideal_solar_cell_0.5_μm_thick_by_direct_absorption_percent": 22.6}, "structure": {"cell": {"a": 8.083, "b": 3.811, "c": 10.443, "beta": 108.72}, "sites": [["K", "2e", 0.2307, 0.25, 0.2738], ["Lu", "2e", 0.6353, 0.25, 0.1538], ["Ge", "2e", 0.135, 0.25, 0.5595], ["S", "2e", 0.1142, 0.25, 0.7753], ["S", "2e", 0.6045, 0.25, 0.8951], ["S", "2e", 0.6611, 0.25, 0.4185]], "relaxed_in": "r²SCAN+rVV10", "starting_structure": "a calculated one from the Open Quantum Materials Database"}, "ground_state": {"method": "r²SCAN+rVV10", "program": "dft", "energy_above_hull_meV_per_atom": 35, "magnetic_order": "none"}, "notes_on_the_results": {"notes": ["Every transition is moved up by 0.37 eV, which makes the least direct gap 1.85 eV, as in HSE06. The band gap in HSE06 is 1.74 eV, and without phonons nothing is absorbed between the two.", "The transition across r²SCAN+rVV10's least direct gap, at Γ, is weak: its Kane energy 2|p|²/m is 0.44 eV, as a mean over polarisations. The first transition at that point whose mean Kane energy is 1 eV or more lies 1.21 eV higher.", "Some polarisation reaches 1 per μm at 1.85 eV, and at 3.04 eV all of them do, a spread of 1.19 eV. The first polarisation lies at 31° from a and the last along c, 80° apart.", "Up to 9 eV, the mean ε₂, smoothed by 0.1 eV, has 5 peaks, of which the lowest in energy and the most prominent are 1.0 at 2.1 eV, 6.1 at 2.8 eV, 8.4 at 4.4 eV and 7.4 at 7.2 eV.", "Light of 589 nm lies above the direct gap, so the index there is the real part of a complex one, which we haven't tested and which can change fast with the wavelength. The mean index rises by 0.4396 from 656 to 486 nm, for an Abbe number of 4.1, which doesn't count, since the crystal absorbs at or near those wavelengths.", "Sunlight (AM1.5G) offers 21.2 mA/cm² above the band gap of 1.74 eV, of which a film 500 nm thick on a mirror, with no reflection at its front, absorbs 17.1 by direct transitions. With only the radiative loss of a perfect absorber with that gap, a film's efficiency would be 22.6%."]}, "run_times": {"this_property": ["HSE06 single point with band energies (12 atoms, 48 k-points, bands at 5 k-points): 26 s on 16 vCPUs (AMD EPYC).", "r²SCAN+rVV10 single point with independent-particle optics (12 atoms, 60 k-points, 30-point k-mesh for the optics, 132 bands, k·p interpolation between the k-points): 68 s on 4 vCPUs (Intel Xeon).", "r²SCAN+rVV10 single point with independent-particle optics (12 atoms, 60 k-points, 1 k-point for the optics, 29 empty bands): 42 s on 4 vCPUs (Intel Xeon).", "Together these used 14 vCPU-minutes."]}}